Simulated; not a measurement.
{"property": "adsorption energy", "adsorbate": "Zr(NEtMe)4", "adsorbate_name": "tetrakis(ethylmethylamido)zirconium", "adsorbate_formula": "C12H32N4Zr", "surface": "bare Pt(111)", "series": ["Adsorption of compounds of Zr on bare Pt(111), changing the ligands", "Adsorption of Zr(NEtMe)4 on the close-packed faces of bare metals, changing the metal"], "definition": "The energy of the slab with one adsorbate, less those of the relaxed clean slab and the free adsorbate, so that a negative one means binding. It has no zero-point, thermal or spin–orbit term.", "method": "Plane-wave PAW DFT, with a dipole correction and Gaussian smearing of 0.2 eV, extrapolated to none. r²SCAN+rVV10 relaxed the slabs at a cutoff of 570 eV with a shifted 2×2 mesh, and their energies are single points with a shifted 3×3 mesh. rev-vdW-DF2 and vdW-DF2 each relaxed the lowest structure and its references again, with no search of its own (so a looser form may be lower in it) and with the slab scaled to its own lattice, at 510 eV (570 for vdW-DF2). The free adsorbate is in a box, at Γ with 0.01 eV of smearing, relaxed from a conformer that the learned potential OrbMol chose. The DFT code's cutoffs are the middle of a smooth edge, and its single points have its search for lower electronic states. The slab's runs have no spin.", "slab": "The slab was cut from the bulk crystal, with 4 atomic layers. The lowest 2 are held at the bulk's places. Its pattern was then repeated in a wider cell. Its cell has 100 Pt, and one adsorbate on one side, which is 0.60 per nm².", "search": "The learned potential PET-MAD with D3 and another learned potential proposed poses from 240 starts and 48 further moves. DFT took a few steps in 8 trials, and went on to relax 2. The search was for the whole molecule, and didn't look for its reactions, whose products may lie much lower. Starts were put in contact, so a barrier may lie between the gas and a structure here.", "known_errors": "Against 16 measured energies of NH₃ and small organic molecules on Cu, Ag, Au and Pt, r²SCAN+rVV10 failed our check. It missed them by 0.22 eV on average (31% of their mean), always binding too strongly, and changes between like cases by 0.22 eV (42%). The other methods' errors in the energies were 11% in rev-vdW-DF2, 34% in vdW-DF2 and 55% in RPBE (4 cases). None of those adsorbates had Zr. Against the RPA on its own structures, on Cu, Ru, Mo and TiN, r²SCAN+rVV10 bound molecules more strongly by 0.42 eV on average (44%, in 38 cases), and atoms and radicals by 0.45 eV (12%, in 17). rev-vdW-DF2 did so by 21% and 13%. In 70 random cases, two searches that were at least as thorough as this one differed by over 0.05 eV in five (by up to 1.2 eV, or about 50%), and in a sixth only one of them found a minimum with the molecule whole. So a lower structure is missed in a few per cent or more. In 25 cases, 1.3 to 2 times the area moved the energy by 0.02 eV on average (1%), and 0.19 at most. On ten metallic faces two more held layers moved CO's and O's energies by 0.06 eV on average (2%), and by 0.13 at most.", "notes": ["The energies here count from the unsheared slab, with the crystal's own stacking."], "adsorption_energy_eV": {"r²SCAN+rVV10": -4.35, "rev-vdW-DF2": -3.58, "vdW-DF2": -2.49}, "agreement": "The 3 functionals agree on the sign. They span 1.86 eV, or 43% of r²SCAN+rVV10's value.", "log10_of_the_desorption_rate_per_s": {"about": "Only an estimate, which takes the binding energy for the barrier. Its prefactor of 1e16 per second is assumed, and could be off by two or three powers of ten. Each 0.1 eV of error in the energy is about another, and r²SCAN+rVV10 mostly binds too strongly, so the true rate is probably higher, and may lie outside the range. A reaction may come first.", "150 °C": {"r²SCAN+rVV10": -36, "range_over_the_functionals": [-36, -14]}, "300 °C": {"r²SCAN+rVV10": -22, "range_over_the_functionals": [-22, -6]}}, "in_r²SCAN+rVV10": {"geometry": {"about": "A bond here is a distance within 0.4 Å of the sum of two covalent radii, or 0.3 Å with H.", "binding": "Its Zr is bonded to 2 Pt of the surface; 2 of its N are each bonded to 1 Pt of the surface.", "bonds_to_the_surface": {"adsorbate Zr (which had bonds to 4 N) to surface Pt": {"ang": [2.81, 2.9], "bond_index_ICOBI": [0.38, 0.33]}, "adsorbate N (which had bonds to 2 C and 1 Zr) to surface Pt": {"ang": [2.08, 2.09], "bond_index_ICOBI": [0.52, 0.51]}}, "height_of_its_lowest_N_over_the_outermost_Pt_ang": 2.3, "its_most_changed_bonds_free_and_adsorbed_ang": {"Zr–N": [[2.063, 2.398], [2.072, 2.39], [2.076, 2.063], [2.054, 2.062]], "C–N": [[1.45, 1.484], [1.449, 1.48], [1.449, 1.469], [1.45, 1.469]], "C–H": [[1.091, 1.106], [1.104, 1.092], [1.104, 1.095], [1.103, 1.095]]}, "largest_move_in_the_slab_but_for_H_ang": {"Pt": 0.26}, "shortest_distance_to_its_periodic_images_ang": 4.82}, "parts_of_the_energy_eV": {"straining_the_slab": 0.3, "straining_the_adsorbate": 3.11, "between_its_periodic_images_without_the_slab": -0.01, "joining_the_two_in_those_shapes": -7.75}, "rVV10's_term_within_the_whole_eV": -1.59, "bader_charges_e": {"net_on_the_adsorbate's_atoms": 0.72, "at_its_closest_bonds_before_and_after": {"adsorbate Zr (which had bonds to 4 N)": [2.37, 2.32], "adsorbate N (which had bonds to 2 C and 1 Zr)": [-1.26, -1.04], "surface Pt": [-0.05, -0.3]}}, "dipole_of_the_free_adsorbate_debye": 0.41, "work_function_clean_and_covered_eV": [5.82, 4.22], "d_band_centre_of_the_clean_site_from_the_fermi_level_eV": {"Pt": -2.37}, "other_relaxed_structures": [{"binding": "Its Zr is bonded to 2 Pt of the surface; 3 of its N are each bonded to 1 Pt of the surface.", "closest_bonds": ["adsorbate Zr (which had bonds to 4 N) to surface Pt, 2.79 Å", "adsorbate Zr (which had bonds to 4 N) to surface Pt, 2.87 Å"], "energy_from_the_same_zero_eV": -4.28}], "structure": {"about": "In Å, from the slab's nearest atom, with z along the outward normal.", "cell_ang": [[13.878, 0.0, 0.0], [-6.939, 12.019, 0.0], [0.0, 0.0, 31.0]], "adsorbate": ["Zr 2.20 1.16 2.29", "C -1.22 -2.00 2.86", "C 0.07 -1.21 2.77", "N 0.06 0.10 2.08", "C -1.07 0.89 2.60", "H -1.97 -1.51 3.49", "H -1.68 -2.16 1.87", "H -1.01 -2.98 3.28", "H 0.86 -1.82 2.30", "H 0.40 -1.00 3.80", "H -1.04 1.90 2.20", "H -2.03 0.45 2.34", "H -0.98 0.95 3.70", "C 0.82 2.46 5.97", "C 1.90 2.71 4.92", "N 1.42 2.60 3.54", "C 0.57 3.72 3.19", "H 0.37 1.47 5.85", "H 0.02 3.20 5.91", "H 1.25 2.52 6.97", "H 2.32 3.71 5.07", "H 2.72 2.01 5.07", "H -0.39 3.71 3.73", "H 0.33 3.71 2.12", "H 1.06 4.68 3.40", "C 2.46 -2.01 5.19", "C 2.68 -0.55 4.81", "N 3.09 -0.32 3.43", "C 4.18 -1.19 3.04", "H 3.40 -2.56 5.23", "H 1.80 -2.52 4.48", "H 2.00 -2.07 6.18", "H 1.77 0.02 5.01", "H 3.45 -0.14 5.50", "H 4.56 -0.93 2.05", "H 3.87 -2.24 2.98", "H 5.02 -1.12 3.75", "C 5.64 1.83 4.06", "C 5.49 1.88 2.55", "N 4.21 2.44 2.06", "C 4.09 3.82 2.55", "H 6.55 1.28 4.30", "H 4.80 1.31 4.52", "H 5.72 2.82 4.51", "H 5.60 0.87 2.14", "H 6.32 2.48 2.12", "H 4.96 4.42 2.26", "H 4.01 3.81 3.65", "H 3.19 4.29 2.15"], "nearest_atoms_of_the_slab": ["Pt 0.00 0.00 0.00", "Pt 4.18 2.42 -0.04", "Pt -1.39 -2.42 -0.29", "Pt 6.98 2.42 -0.27", "Pt 2.76 4.84 -0.27", "Pt -1.39 2.44 -0.27", "Pt 5.58 -0.02 -0.28", "Pt 5.58 4.83 -0.27", "Pt 0.00 4.82 -0.26", "Pt 1.41 -2.42 -0.25", "Pt -2.79 0.01 -0.27", "Pt 4.17 -2.41 -0.27", "Pt 2.80 -0.02 -0.19", "Pt 1.39 2.43 -0.18", "Pt -4.17 -2.40 -0.26", "Pt -2.78 -4.80 -0.27", "Pt 6.95 -2.41 -0.26", "Pt 8.34 0.00 -0.26", "Pt 0.01 -4.80 -0.26", "Pt -4.15 2.42 -0.26", "Pt 8.34 4.82 -0.25"]}}, "as_the_other_functionals_relaxed_it": {"rev-vdW-DF2": {"lattice_longer_by_percent": 0.7, "bond_from_its_Zr_to_Pt_ang": 2.84}, "vdW-DF2": {"lattice_longer_by_percent": 4.9, "bond_from_its_Zr_to_Pt_ang": 2.94}}, "orbital_levels_from_the_vacuum_eV": {"about": "An empty level within 1.2 eV of the vacuum is left out.", "r²SCAN+rVV10": {"free_adsorbate": {"highest_filled": -4.65}}}, "runs_below": "They are those on the slab with its adsorbate, and any that ran out of memory. The references' had like inputs, and are left out with their warnings. The first steps were stopped after six on purpose, which the DFT code can call a failure.", "run_times": ["relaxations with a learned potential, and not DFT (149 atoms): 71 s on one shared H100.", "search for poses with the learned potential PET-MAD-S 1.6.0 and D3 (149 atoms): 1,894 s on 16 vCPUs (AMD EPYC).", "run in the DFT code that needed more memory, 5 runs: 168 to 405 s each on 8 vCPUs (AMD EPYC, Intel Xeon).", "r²SCAN+rVV10 first steps from several poses in the DFT code, 2 runs (149 atoms): 2,882 s each on 16 vCPUs (Intel Xeon).", "r²SCAN+rVV10 relaxation, 2 runs (149 atoms): 499 to 820 s each on 16 vCPUs (AMD EPYC, Intel Xeon).", "r²SCAN+rVV10 single point, 2 runs (149 atoms): 1,180 to 1,270 s each on 32 vCPUs (AMD EPYC, Intel Xeon).", "rev-vdW-DF2 relaxation (149 atoms): 664 s on 16 vCPUs (AMD EPYC).", "rev-vdW-DF2 single point (149 atoms): 134 s on 32 vCPUs (AMD EPYC).", "vdW-DF2 relaxation (149 atoms): 1,167 s on 16 vCPUs (AMD EPYC).", "vdW-DF2 single point (149 atoms): 262 s on 32 vCPUs (Intel Xeon)."]}